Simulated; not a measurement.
{"formula": "K2(H3PO4)(SeO4)", "space_group": "Pc", "property": "electric field gradients and quadrupole couplings", "method": {"name": "r²SCAN", "program": "dft", "known_error": "In our tests on 74 crystals, 83 quadrupole couplings of various elements lay typically 10% from the measured ones, and within 25% four times in five, though small ones can be far off."}, "notes": ["The gradients are for atoms at rest. Vzz is the tensor's principal value of largest size. A coupling is the size of eQVzz/h, for the isotope's tabulated quadrupole moment Q (Stone, IAEA, INDC(NDS)-0833, 2021). A site's number counts its element's sites in the structure's order.", "Our tests had no ²H. Where water or a CH₃, NH₃ or NH₄ group turns, a measured coupling is an average, and can be far smaller.", "The remaining notes are on the crystal's structure and ground state.", "The gap in r²SCAN is typically 20 to 30% too narrow, by our tests."], "values": {"sites": {"K1": {"Vzz_1e21_V_per_m2": -1.61, "asymmetry": 0.3, "Vzz_axis": "at 34° to its shortest bond (to O)", "isotope": "39K", "quadrupole_coupling_size_MHz": 2.35, "highest_NQR_line_MHz": 1.19}, "K2": {"Vzz_1e21_V_per_m2": -1.19, "asymmetry": 0.61, "Vzz_axis": "at 41° to its shortest bond (to O)", "isotope": "39K", "quadrupole_coupling_size_MHz": 1.73, "highest_NQR_line_MHz": 0.918}, "H1": {"Vzz_1e21_V_per_m2": 2.19, "asymmetry": 0.1, "isotope": "2H", "quadrupole_coupling_size_MHz": 0.151, "highest_NQR_line_MHz": 0.117}, "H2": {"Vzz_1e21_V_per_m2": 1.99, "asymmetry": 0.18, "isotope": "2H", "quadrupole_coupling_size_MHz": 0.138, "highest_NQR_line_MHz": 0.11}, "H3": {"Vzz_1e21_V_per_m2": 1.8, "asymmetry": 0.12, "isotope": "2H", "quadrupole_coupling_size_MHz": 0.124, "highest_NQR_line_MHz": 0.097}, "P": {"Vzz_1e21_V_per_m2": -4.63, "asymmetry": 0.23}, "Se": {"Vzz_1e21_V_per_m2": -3.02, "asymmetry": 0.44}, "O1": {"Vzz_1e21_V_per_m2": 7.34, "asymmetry": 0.2, "isotope": "17O", "quadrupole_coupling_size_MHz": 4.54, "highest_NQR_line_MHz": 1.35}, "O2": {"Vzz_1e21_V_per_m2": 11.2, "asymmetry": 0.76, "isotope": "17O", "quadrupole_coupling_size_MHz": 6.96, "highest_NQR_line_MHz": 1.92}, "O3": {"Vzz_1e21_V_per_m2": 11.4, "asymmetry": 0.66, "isotope": "17O", "quadrupole_coupling_size_MHz": 7.04, "highest_NQR_line_MHz": 1.97}, "O4": {"Vzz_1e21_V_per_m2": 16.9, "asymmetry": 0.17, "isotope": "17O", "quadrupole_coupling_size_MHz": 10.5, "highest_NQR_line_MHz": 3.12}, "O5": {"Vzz_1e21_V_per_m2": 11.0, "asymmetry": 0.73, "isotope": "17O", "quadrupole_coupling_size_MHz": 6.83, "highest_NQR_line_MHz": 1.89}, "O6": {"Vzz_1e21_V_per_m2": 16.6, "asymmetry": 0.14, "isotope": "17O", "quadrupole_coupling_size_MHz": 10.3, "highest_NQR_line_MHz": 3.07}, "O7": {"Vzz_1e21_V_per_m2": 16.7, "asymmetry": 0.21, "isotope": "17O", "quadrupole_coupling_size_MHz": 10.4, "highest_NQR_line_MHz": 3.08}, "O8": {"Vzz_1e21_V_per_m2": 17.4, "asymmetry": 0.04, "isotope": "17O", "quadrupole_coupling_size_MHz": 10.8, "highest_NQR_line_MHz": 3.23}}}, "structure": {"cell": {"a": 7.17, "b": 7.513, "c": 9.442, "beta": 128.23}, "sites": [["K", "2a", 0, 0.0462, 0], ["K", "2a", 0.2054, 0.4441, 0.4131], ["H", "2a", 0.4757, 0.2536, 0.8098], ["H", "2a", 0.5701, 0.2368, 0.1742], ["H", "2a", 0.7108, 0.1789, 0.6029], ["P", "2a", 0.4493, 0.0386, 0.9581], ["Se", "2a", 0.7426, 0.4554, 0.4493], ["O", "2a", 0.2517, 0.0908, 0.377], ["O", "2a", 0.4214, 0.2006, 0.0481], ["O", "2a", 0.4572, 0.1189, 0.8078], ["O", "2a", 0.4788, 0.456, 0.7952], ["O", "2a", 0.7008, 0.0415, 0.6066], ["O", "2a", 0.7439, 0.3733, 0.613], ["O", "2a", 0.7879, 0.2885, 0.359], ["O", "2a", 0.9542, 0.3981, 0.0343]], "relaxed_in": "r²SCAN", "starting_structure": "a calculated one from the Materials Project"}, "ground_state": {"method": "r²SCAN", "program": "dft", "energy_above_hull_meV_per_atom": 0, "magnetic_order": "none"}, "run_times": {"this_property": ["r²SCAN single point with electric field gradients (30 atoms, 90 k-points): 22 s on 16 vCPUs (Intel Xeon)."]}}